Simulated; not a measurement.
{"formula": "La4PdSi3", "space_group": "Pmm2", "property": "orbital make-up of the electronic states", "method": {"name": "r²SCAN, with Löwdin's projections of the states", "program": "our DFT code", "known_error": "In our tests on 61 crystals, our DFT code and VASP agreed within 0.05 eV on a centre and 1 point on a share nine times in ten, but another choice of orbitals often changes a share by 10 to 60% of itself, and typically moves a centre by 0.1 eV, or by 0.3 for an early metal's d and 0.7 for a metal's p."}, "notes": ["Our DFT code projects the states on free atoms' orbitals, made orthogonal by Löwdin's method, and our own script averages over energy, so counts and shares are approximate.", "A shell's centre is the mean energy of the middle 80% of its filled states, over all its element's atoms, and its marks are the means around their 10% and 90% points. Its count includes its share of the bonds, so a formally empty shell has one too.", "Energies are from the Fermi level, and states are counted down to −12 eV, or −17 for La 5d and Si 3p. A shell may have gaps between its marks, so its centre is a mean and needn't be a level. Weight in a distant band can pull a mark far out, and the centre too.", "Densities of states are of both spins, and are converged to about 5%, except beside narrow peaks and in dips. Those at the Fermi level are averaged over about 0.1 eV, so beside a steep edge they take in its tail.", "The rest of the states lies in shells that aren't named, such as most elements' outer s, or in no orbital, as between the atoms. Most metals' empty p shells aren't projected on, so their neighbours' counts and shares take in part of that weight.", "The d shell of La is wide enough to take in part of the neighbours' states, so its weight in the filled states and at the Fermi level can be too high.", "The f shell of La is empty in the free atom, so its count is mixed in from other states, and its weight in the filled states and at the Fermi level depends much on the projection."], "caution": "The crystal's structure or ground state is in some doubt; see the notes after the results.", "structure": {"cell": {"a": 4.117, "b": 4.446, "c": 11.428}, "sites": [["La", "1a", 0, 0, 0], ["La", "1b", 0, 0.5, 0.497], ["La", "1c", 0.5, 0, 0.284], ["La", "1d", 0.5, 0.5, 0.7764], ["Pd", "1a", 0, 0, 0.708], ["Si", "1b", 0, 0.5, 0.205], ["Si", "1c", 0.5, 0, 0.5726], ["Si", "1d", 0.5, 0.5, 0.0771]], "relaxed_in": "r²SCAN", "starting_structure": "a calculated one from the Alexandria database"}, "values": {"filled_shells": {"La 5d": {"electrons_per_atom": 2.2, "centre_eV": -1.84, "lower_mark_eV": -5.7, "upper_mark_eV": -0.3}, "La 4f": {"electrons_per_atom": 0.1, "centre_eV": -1.55, "lower_mark_eV": -4.5, "upper_mark_eV": -0.2}, "Pd 4d": {"electrons_per_atom": 9.2, "centre_eV": -3.42, "lower_mark_eV": -3.9, "upper_mark_eV": -2.4}, "Si 3p": {"electrons_per_atom": 2.8, "centre_eV": -2.43, "lower_mark_eV": -5.2, "upper_mark_eV": -0.7}}, "states_at_the_fermi_level_per_eV_per_atom": 0.62, "mean_states_per_eV_per_atom_in_ranges_from_the_fermi_level": {"−1.5 to 0 eV": 0.67, "−0.3 to 0 eV": 0.79, "0 to 0.3 eV": 0.72, "0 to 1.5 eV": 0.84}, "shares_at_the_fermi_level_percent": {"La 5d": 56, "Si 3p": 18, "La 4f": 7, "Pd 4d": 4, "the rest": 16}, "states_at_the_fermi_level_per_eV_per_atom_of_its_element": {"La 5d": 0.7, "La 4f": 0.081, "Pd 4d": 0.18, "Si 3p": 0.3}}, "ground_state": {"method": "r²SCAN", "program": "our DFT code", "energy_above_hull_meV_per_atom": 53, "magnetic_order": "ferrimagnetic", "kind_of_order_is_decided_in_this_method": false}, "notes_on_the_results": {"notes": ["Within 1.5 eV of the Fermi level the density of states, per eV and atom and averaged over about 0.1 eV, is highest (1.15) at +0.60 eV. Within 1.5 eV of the Fermi level it is lowest (0.52) at −1.00 eV.", "The remaining notes are on the crystal's structure and ground state.", "The magnetic order is undecided, since the lowest states are too close to rank with confidence. DFT often gives a metal weak moments that the real one lacks, so this one's may not be real."]}, "run_times": {"this_property": ["Our DFT code, r²SCAN single point with density of states (8 atoms, 216 k-points, 1,440-point k-mesh for the density of states, spin-polarised): 84 s on 16 vCPUs (AMD EPYC)."]}}